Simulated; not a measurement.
{"formula": "C13H11Br2NO3S2", "space_group": "P-1", "property": "relaxed structure and formation energy", "method": {"name": "r²SCAN+rVV10", "program": "dft", "known_error": "On molecular and organic crystals with hydrogen in our tests, none with a Hubbard U, it put 14 formation energies 0.1 eV per atom below their measured enthalpies, and made volumes 5% too small, on average. Its competing phases and elements may have used any of our builds. Put on one zero, their energies agreed within 0.13 meV per atom in nine of ten, but about one magnetic run in fifty ended in another state."}, "notes": ["The hull is built from a list of measured and predicted phases of these elements, in the same method. Most of those were relaxed by a learned potential and then loosely by DFT, which in a few left the potential's cell as it was.", "The formation energy leaves out zero-point energy, which matters with so much hydrogen, and in our tests those of compounds rich in N–H bonds lay 0.06 to 0.19 eV per atom below their measured enthalpies.", "The cohesive energy is relative to free atoms, and not to free molecules.", "An organic compound can lie far above the hull and still keep, since its bonds change only over high barriers.", "The groups are judged by their atoms' distances, and leave out bonds to metals.", "A label such as C1 counts that element's sites, in the structure's order.", "The formation energy is relative to graphite, H₂ molecules, O₂ molecules, N₂ molecules, orthorhombic S₈ and solid Br₂.", "Our list of phases has no other structure of this formula, so none was compared."], "caution": "Some of these results are doubtful; see the notes after them.", "structure": {"cell": {"a": 8.968, "b": 9.378, "c": 9.566, "alpha": 71.64, "beta": 81.48, "gamma": 86.62}, "sites": [["C", "2i", 0.0447, 0.2038, 0.4045], ["C", "2i", 0.0853, 0.7338, 0.0808], ["C", "2i", 0.1344, 0.867, 0.0953], ["C", "2i", 0.1427, 0.6839, 0.9615], ["C", "2i", 0.1737, 0.1359, 0.4864], ["C", "2i", 0.253, 0.7677, 0.8541], ["C", "2i", 0.2477, 0.951, 0.984], ["C", "2i", 0.2967, 0.0869, 1.0007], ["C", "2i", 0.3062, 0.8981, 0.8648], ["C", "2i", 0.3076, 0.0867, 0.4001], ["C", "2i", 0.3947, 0.1925, 0.9106], ["C", "2i", 0.4148, 0.6267, 0.2706], ["C", "2i", 0.4293, 0.3202, 0.9581], ["H", "2i", -0.0518, 0.2266, 0.4784], ["H", "2i", -0.0129, 0.8682, 0.6564], ["H", "2i", -0.0122, 0.8747, 0.2701], ["H", "2i", 0.0823, 0.3097, 0.3208], ["H", "2i", 0.1036, 0.5806, 0.9526], ["H", "2i", 0.2475, 0.1114, 0.1013], ["H", "2i", 0.2738, -0.0062, 0.3658], ["H", "2i", 0.3445, 0.1775, 0.2987], ["H", "2i", 0.3919, 0.9603, 0.7793], ["H", "2i", 0.3983, 0.0497, 0.4675], ["H", "2i", 0.4236, 0.4977, 0.126], ["O", "2i", 0.0833, 0.9196, 0.2076], ["O", "2i", 0.1706, 0.1194, 0.6192], ["O", "2i", 0.3704, 0.3482, 0.0713], ["N", "2i", 0.4614, 0.5924, 0.143], ["S", "2i", 0.2966, 0.5294, 0.4111], ["S", "2i", 0.4946, 0.2108, 0.7347], ["Br", "2i", 0.0612, 0.3842, 0.7718], ["Br", "2i", 0.3262, 0.7013, 0.6881]], "relaxed_in": "r²SCAN+rVV10", "before_relaxation": {"source": "a measured one from the Crystallography Open Database", "space_group": "P-1", "cell": {"a": 9.196, "b": 9.426, "c": 9.715, "alpha": 72.01, "beta": 81.91, "gamma": 86.91}, "sites": [["C", "2i", 0.0592, 0.2146, 0.392], ["C", "2i", 0.089, 0.7377, 0.0792], ["C", "2i", 0.1394, 0.8689, 0.092], ["C", "2i", 0.1422, 0.6863, 0.9619], ["C", "2i", 0.1741, 0.1392, 0.4842], ["C", "2i", 0.2488, 0.7677, 0.8557], ["C", "2i", 0.2497, 0.9517, 0.9829], ["C", "2i", 0.3013, 0.0872, 0.9992], ["C", "2i", 0.3029, 0.8974, 0.8659], ["C", "2i", 0.3134, 0.0949, 0.4081], ["C", "2i", 0.3956, 0.1909, 0.911], ["C", "2i", 0.4199, 0.63, 0.27], ["C", "2i", 0.4324, 0.3197, 0.9571], ["H", "2i", 0.006, 0.2878, 0.4337], ["H", "2i", 0.0097, 0.8598, 0.6112], ["H", "2i", 0.017, 0.881, 0.25], ["H", "2i", 0.1057, 0.2653, 0.2929], ["H", "2i", 0.1061, 0.5967, 0.9546], ["H", "2i", 0.2617, 0.1062, 0.0876], ["H", "2i", 0.2991, 0.0006, 0.3893], ["H", "2i", 0.3407, 0.1726, 0.3153], ["H", "2i", 0.377, 0.9507, 0.7928], ["H", "2i", 0.3917, 0.0824, 0.4697], ["H", "2i", 0.438, 0.521, 0.131], ["O", "2i", 0.0917, 0.9233, 0.2028], ["O", "2i", 0.1577, 0.1144, 0.6157], ["O", "2i", 0.3787, 0.3466, 0.0684], ["N", "2i", 0.4627, 0.5946, 0.1448], ["S", "2i", 0.3057, 0.537, 0.4085], ["S", "2i", 0.4902, 0.2074, 0.7371], ["Br", "2i", 0.056, 0.3756, 0.7763], ["Br", "2i", 0.3177, 0.6989, 0.6939]]}}, "values": {"formation_energy_eV_per_atom": -0.184, "energy_above_hull_meV_per_atom": 264, "cohesive_energy_eV_per_atom": 4.82, "band_gap_eV": 1.86, "gap_is_direct": false, "least_direct_gap_eV": 1.89, "density_g_per_cm3": 1.99, "volume_Å3_per_atom": 11.8, "magnetic_order": "none", "covalent_groups_of_non_metals_per_formula_unit": {"C3H6O": 1, "C10H5Br2NO2S2": 1}, "dimensions_of_bonding": 0, "is_polar": false, "nearest_neighbours_Å": {"H–O": 1.0, "H–N": 1.04, "C–H": 1.08, "C–O": 1.23, "C–C": 1.36, "C–N": 1.36, "C–S": 1.64, "C–Br": 1.89}, "neighbours": {"C1 and C10": "3 H at 1.09 to 1.10 Å and 1 C at 1.49 Å", "C2 and C6": "2 C at 1.38 to 1.40 Å (121 to 122° apart) and 1 Br at 1.89 to 1.90 Å", "C3 and C5": "1 O at 1.23 to 1.33 Å and 2 C at 1.40 to 1.49 Å", "C4, C8 and C9": "1 H at 1.08 Å and 2 C at 1.36 to 1.43 Å (C–C–C 119 to 131°)", "C7": "3 C (1 at 1.40 and 2 at 1.43 Å)", "C11": "2 C at 1.36 and 1.47 Å (120° apart) and 1 S at 1.75 Å", "C12": "1 N at 1.36 Å and 2 S at 1.64 and 1.75 Å", "C13": "1 O at 1.23 Å, 1 N at 1.37 Å and 1 C at 1.47 Å", "H1, H2, H4, H5, H6, H7, H8, H9 and H10": "1 C at 1.08 to 1.10 Å", "H3": "1 O at 1.00 Å, facing 1 O at 1.65 Å (O–H···O 153°)", "H11": "1 N at 1.04 Å, facing 1 O at 1.76 Å (N–H···O 172°)", "O1": "1 H at 1.00 Å and 1 C at 1.33 Å", "O2 and O3": "1 C at 1.23 Å", "N": "1 H at 1.04 Å and 2 C at 1.36 and 1.37 Å (C–N–C 118°)", "S1": "1 C at 1.64 Å", "S2": "2 C at 1.75 Å (93° apart)", "Br1 and Br2": "1 C at 1.89 to 1.90 Å"}, "lowest_mixture_of_other_formulas": [{"formula": "C", "share_of_atoms": 0.406}, {"formula": "(H3O)Br·2H2O", "space_group": "Cc", "share_of_atoms": 0.344, "formation_energy_eV_per_atom": -0.978, "structure_is_from": "the Materials Project"}, {"formula": "NH4Br", "space_group": "P-43m", "share_of_atoms": 0.188, "formation_energy_eV_per_atom": -0.6, "structure_is_from": "the Materials Project"}, {"formula": "S", "share_of_atoms": 0.062}], "energy_above_that_mixture_meV_per_atom": 264}, "measured": ["The calculation began from the structure of COD 4504152 (Barreiro et al., Crystal Growth & Design, 2007, doi:10.1021/cg060859d)."], "notes_on_the_results": {"notes": ["DFT reaches this structure both by itself and after a learned potential has taken the relaxation's first steps. No distortion of lower symmetry was looked for, except any that an order of spins or orbitals brings, so the crystal may be unstable against one.", "The strongest bonds, judged by their lengths, form separate C₁₀H₅O₂NS₂Br₂ and C₃H₆O groups, and the shortest contact between those is H–O at 1.65 Å. Between atoms other than H it is O–O at 2.58 Å.", "No moments survive from a start with parallel spins.", "The band gap is indirect, from the zone-boundary point k = (0, 0.5, 0) to a point near k = (0.35, 0.48, 0.51). The least direct gap lies at a point near k = (0.13, 0.47, 0.22). Here k is in the reciprocal axes of the conventional cell.", "In our tests on crystals of molecules, so narrow a gap in r²SCAN+rVV10 was typically 25 to 40% narrower than HSE06's, which may itself be too narrow."]}, "run_times": {"relaxation_and_ground_state": ["The learned potential PET-MAD, first guess at the structure, which DFT may not use (64 atoms): 2.4 min on 4 vCPUs (AMD EPYC).", "r²SCAN+rVV10 single point, 2 runs (64 atoms, 18 k-points, spin-polarised): 12 to 14 s each on 16 vCPUs (AMD EPYC).", "r²SCAN+rVV10 relaxation, 4 runs (64 atoms): from 20 s (18 k-points, 2 steps) to 2.4 min (18 k-points, 15 steps) on 16 vCPUs, summing to 4.9 min.", "r²SCAN+rVV10 single point with band energies, 3 runs (64 atoms, 18 k-points): from 18 s (bands at 15 k-points) to 35 s (bands at 69 k-points) on 16 vCPUs (AMD EPYC), summing to 78 s.", "Together these used 1.9 vCPU-hours."]}}